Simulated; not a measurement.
{"formula": "Fr3Lu(PO4)2", "space_group": "P-3m1", "property": "point defect", "of": {"defect": "interstitial H"}, "method": {"name": "DD-RSH-CAM supercell at one k-point, with the atoms held where r²SCAN left them after a search in PBEsol, and corrected for its size", "program": "VASP 6.6.1, with our DFT code for the band gap and the permittivities, and pydefect 0.10.1 for the correction", "known_error": "Hydrogen's levels were 0.13 eV from measured ones on average in eight semiconductors, though in wide gaps it came out deep where a shallow state is also seen."}, "notes": ["Charges from +1 to −1 were calculated, in a supercell of 56 atoms whose images lie 10.5 Å apart. There, at one mean-value k-point, away from Γ, VASP relaxed twelve defect structures with PBEsol, and then, with r²SCAN, the best at each charge that the defect held. A relaxation stops, often at its first step in the second functional, once it is predicted to gain under 4 meV more in the first or 8 meV in the second, and that gain is counted. One that runs out of steps may have up to 50 meV left. The size correction (after Kumagai and Oba) uses a static permittivity of 9.5 to 11.4 by axis.", "VASP then ran DD-RSH-CAM on three of the defect's structures and on the perfect cell, with the atoms held. Those are the states that were stable in r²SCAN or might become so, and the hybrid hasn't tested any other charge. The valence-band top is the perfect cell's highest level, moved by r²SCAN's step from its k-point to the true top, and the gap of 8.2 eV is DD-RSH-CAM's by our DFT code. These values leave out spin–orbit coupling, which hardly changes the ground state's gap. DD-RSH-CAM's share of exact exchange falls from 100% at short range to 33% at long range, which is the inverse of the crystal's electronic permittivity, and is half way between at 0.3 Å.", "Only its likeliest places were calculated, so a lower one may have been missed. Only the nearest neighbours are listed, so longer bonds may be left out.", "In our tests on nine oxides of Zn, Cd or main-group metals, DD-RSH-CAM's gap was always wider than the measured one, by 0.7 eV on average. So this gap may be too wide, and levels may lie nearer one edge or both than is given.", "The remaining notes are on the crystal's structure and ground state.", "Nearly all the compounds of Fr from which the hull is built are copies of like elements' compounds, so a missing competing phase is likelier than usual.", "The gap in r²SCAN is typically 20 to 30% too narrow, by our tests."], "structure": {"cell": {"a": 5.768, "c": 8.76}, "sites": [["Fr", "1a", 0, 0, 0], ["Fr", "2d", "1/3", "2/3", 0.2264], ["Lu", "1b", 0, 0, 0.5], ["P", "2d", "1/3", "2/3", 0.6967], ["O", "2d", "1/3", "2/3", 0.8714], ["O", "6i", 0.1865, 0.8135, 0.6382]], "relaxed_in": "r²SCAN", "starting_structure": "a guess, made by putting other elements into a known structure and scaling its cell"}, "values": {"host_band_gap_eV": 8.22, "stable_charges": [1, -1], "transition_levels": [{"charges": "+1/-1", "above_valence_band_eV": 5.93, "below_conduction_band_eV": 2.3}]}, "ground_state": {"method": "r²SCAN", "program": "our DFT code", "energy_above_hull_meV_per_atom": 0, "magnetic_order": "none"}, "notes_on_the_results": {"notes": ["As the Fermi level rises through the gap, the defect's charge goes from +1 to −1. (+1/−1) lies 5.93 eV above the valence-band top and 2.30 eV below the conduction-band bottom. It takes more than one electron at once (negative U), and there the charge 0 lies 0.78 eV higher.", "Counting from the valence-band top, the study from r²SCAN's energies, in HSE06's gap of 6.1 eV, has (+1/−1) at 4.35 eV. That puts (+1/−1) 1.73 eV below HSE06's conduction-band bottom.", "At a charge of +1, it has 1 O at 1.02 Å. At a charge of −1, it has 3 O at 2.70 to 3.27 Å, 4 Fr at 2.74 Å and 2 P at 3.20 to 3.27 Å, and 3 O atoms have moved 0.6 to 0.8 Å off their sites."]}, "run_times": {"this_property": ["Our DFT code, r²SCAN DFPT permittivity and Born charges with their ground state (14 atoms, 48 k-points, 4×4×4 k-mesh for the field's response in a reduced basis): 2.5 min on 16 vCPUs (Intel Xeon).", "Our DFT code, RPA@r²SCAN dielectric matrix at one q-point with its ground state (14 atoms, 4 k-points, 1,053 empty bands, 150 eV screening cutoff): 27 s on 16 vCPUs (Intel Xeon).", "Our DFT code, DD-RSH-CAM single point (14 atoms, 36 k-points): 1.9 min on 16 vCPUs (Intel Xeon).", "Our DFT code, DD-RSH-CAM's screened stand-in single point with band energies (14 atoms, 36 k-points, bands at 2 k-points): 3.7 min on 16 vCPUs (Intel Xeon).", "Our DFT code, r²SCAN single point (14 atoms, 48 k-points): 12 s on 4 vCPUs (Intel Xeon).", "Our DFT code, HSE06 single point with band energies (14 atoms, 36 k-points, bands at 2 k-points): 2.6 min on 16 vCPUs (Intel Xeon).", "Our DFT code, r²SCAN single point with band energies (14 atoms, 100 k-points, bands at 4 k-points): 16 s on 4 vCPUs (Intel Xeon).", "Our DFT code, r²SCAN DFPT Γ-point phonons, permittivity and Born charges with their ground state (14 atoms, 48 k-points, 4×4×4 k-mesh for the field's response in a reduced basis): 3.2 min on 16 vCPUs (AMD EPYC).", "pydefect, finite-size charge corrections, 14 runs: 2 to 3 s each on 4 vCPUs, summing to 32 s.", "Its runs, timed or not, include those on the perfect crystal, and the semilocal search for the defect's structures."]}}